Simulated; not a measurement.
{"formula": "Lu2NiTiO6", "space_group": "R-3", "property": "band gap", "method": {"name": "HSE06, without phonons or spin–orbit coupling", "program": "dft", "known_error": "In our tests on 44 magnetic insulators of 3d metals, HSE06 missed the measured gap, mostly an edge of absorption, by 0.7 eV on average, and was usually too wide."}, "notes": ["Whether the gap is direct is judged in the zone of the magnetic cell, which is twice as large as the crystal's primitive cell and folds its bands.", "Excitations within a partly filled d shell can absorb light far below this gap.", "The remaining notes are on the crystal's structure and ground state.", "r²SCAN+U can choose the wrong magnetic order, or give one to a crystal that really has none."], "structure": {"cell": {"a": 5.434, "c": 13.355}, "sites": [["Lu", "6c", 0, 0, 0.2749], ["Ni", "3a", 0, 0, 0], ["Ti", "3b", 0, 0, 0.5], ["O", "18f", 0.0253, 0.4058, 0.2544]], "relaxed_in": "r²SCAN+U (U = 2.4 eV on Ni and 1.4 eV on Ti)", "starting_structure": "a calculated one from the Alexandria database"}, "values": {"band_gap_eV": 4.46, "gap_type": "indirect", "least_direct_gap_eV": 4.49, "sizes_of_the_largest_moments_within_atomic_spheres_μB": {"Ni": 1.71}}, "ground_state": {"method": "r²SCAN+U", "program": "dft", "energy_above_hull_meV_per_atom": 92, "band_gap_eV": 3.4, "magnetic_order": "antiferromagnetic"}, "run_times": {"this_property": ["HSE06 single point with band energies (20 atoms, 24 k-points, bands at 6 k-points, spin-polarised): 2.0 min on 16 vCPUs (Intel Xeon)."]}}